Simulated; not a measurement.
{"formula": "SrMnIn4", "space_group": "Cmcm", "property": "orbital make-up of the electronic states", "method": {"name": "r²SCAN, with Löwdin's projections of the states", "program": "our DFT code", "known_error": "In our tests on 61 crystals, our DFT code and VASP agreed within 0.05 eV on a centre and 1 point on a share nine times in ten, but another choice of orbitals often changes a share by 10 to 60% of itself, and typically moves a centre by 0.1 eV, or by 0.3 for an early metal's d and 0.7 for a metal's p."}, "notes": ["Our DFT code projects the states on free atoms' orbitals, made orthogonal by Löwdin's method, and our own script averages over energy, so counts and shares are approximate.", "A shell's centre is the mean energy of the middle 80% of its filled states, over all its element's atoms, and its marks are the means around their 10% and 90% points. Its count includes its share of the bonds, so a formally empty shell has one too.", "Energies are from the Fermi level, and states are counted down to −12 eV, or −17 for In 5s and In 5p. A shell may have gaps between its marks, so its centre is a mean and needn't be a level. Weight in a distant band can pull a mark far out, and the centre too.", "Densities of states are of both spins, and are converged to about 5%, except beside narrow peaks and in dips. Those at the Fermi level are averaged over about 0.1 eV, so beside a steep edge they take in its tail.", "The rest of the states lies in shells that aren't named, such as most elements' outer s, or in no orbital, as between the atoms. Most metals' empty p shells aren't projected on, so their neighbours' counts and shares take in part of that weight.", "The empty d shell of Sr is projected on for the shares, and not for the counts.", "The d shell of Sr is wide enough to take in part of the neighbours' states, so its weight at the Fermi level can be too high.", "These states are calculated without spin–orbit coupling, which would split In 5p.", "The remaining notes are on the crystal's structure and ground state.", "r²SCAN can give a metal moments that are too large, or that the real one lacks, and can choose the wrong order."], "values": {"filled_shells": {"Mn 3d": {"electrons_per_atom": 5.5, "centre_eV": -3.4, "lower_mark_eV": -4.3, "upper_mark_eV": -1.4}, "In 5s": {"electrons_per_atom": 1.3, "centre_eV": -5.31, "lower_mark_eV": -8.2, "upper_mark_eV": -1.6}, "In 5p": {"electrons_per_atom": 2.2, "centre_eV": -2.74, "lower_mark_eV": -6.7, "upper_mark_eV": -0.6}}, "states_at_the_fermi_level_per_eV_per_atom": 0.4, "mean_states_per_eV_per_atom_in_ranges_from_the_fermi_level": {"−1.5 to 0 eV": 0.48, "−0.3 to 0 eV": 0.42, "0 to 0.3 eV": 0.41, "0 to 1.5 eV": 0.61}, "shares_at_the_fermi_level_percent": {"In 5p": 47, "Mn 3d": 24, "Sr 4d": 13, "In 5s": 12, "the rest": 5}, "states_at_the_fermi_level_per_eV_per_atom_of_its_element": {"Sr 4d": 0.32, "Mn 3d": 0.58, "In 5s": 0.07, "In 5p": 0.28}}, "structure": {"cell": {"a": 4.698, "b": 17.595, "c": 7.435}, "sites": [["Sr", "4c", 0, 0.3783, 0.25], ["Mn", "4c", 0, 0.7249, 0.25], ["In", "4a", 0, 0, 0], ["In", "4c", 0, 0.5688, 0.25], ["In", "8f", 0, 0.1814, 0.0515]], "relaxed_in": "r²SCAN", "starting_structure": "a calculated one from the Alexandria database"}, "ground_state": {"method": "r²SCAN", "program": "our DFT code", "energy_above_hull_meV_per_atom": 46, "magnetic_order": "ferromagnetic"}, "notes_on_the_results": {"notes": ["Within 1.5 eV of the Fermi level the density of states, per eV and atom and averaged over about 0.1 eV, is highest (0.82) at +0.95 eV. Within 1.5 eV of the Fermi level it is lowest (0.39) at −0.30 eV."]}, "run_times": {"this_property": ["Our DFT code, r²SCAN single point with density of states, 4 runs (12 atoms, 2,025-point k-mesh for the density of states, spin-polarised): from 4.0 min (320 k-points) to 7.3 min (1,008 k-points) on 16 vCPUs (Intel Xeon), summing to 21 min.", "Of these, the runs added for the analysis of the shells (methods run: r²SCAN) used 3.0 vCPU-hours.", "Of these, the runs added for the analysis of the Fermi level (methods run: r²SCAN) used 2.6 vCPU-hours.", "A calculation may also rest on runs that weren't added for it."]}}